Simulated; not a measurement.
{"formula": "C24H32Cl2N8O2Pt", "space_group": "P-1", "property": "relaxed structure and formation energy", "method": {"name": "r²SCAN+rVV10", "program": "dft", "known_error": "On molecular and organic crystals with hydrogen in our tests, none with a Hubbard U, it put 14 formation energies 0.1 eV per atom below their measured enthalpies, and made volumes 5% too small, on average. Its competing phases and elements may have used any of our builds. Put on one zero, their energies agreed within 0.13 meV per atom in nine of ten, but about one magnetic run in fifty ended in another state."}, "notes": ["The values with spin–orbit coupling rest on a further run, with no atom moved. All the others leave it out.", "The hull is built from a list of measured and predicted phases of these elements, in the same method. Most of those were relaxed by a learned potential and then loosely by DFT, which in a few left the potential's cell as it was.", "In our tests the cohesive energies of 22 transition metals missed by 0.4 eV per atom on average, and a compound carries its elements' errors in proportion.", "The formation energy leaves out zero-point energy, which matters with so much hydrogen, and in our tests those of compounds rich in N–H bonds lay 0.06 to 0.19 eV per atom below their measured enthalpies.", "The cohesive energy is relative to free atoms, and not to free molecules.", "An organic compound can lie far above the hull and still keep, since its bonds change only over high barriers.", "The groups are judged by their atoms' distances, and leave out bonds to metals.", "A label such as N1 counts that element's sites, in the structure's order.", "The formation energy is relative to N₂ molecules, H₂ molecules, fcc Pt, graphite, O₂ molecules and Cl₂ molecules.", "Our list of phases has no other structure of this formula, so none was compared.", "In a crystal of molecules, the gap in r²SCAN+rVV10 was typically 35 to 45% narrower than by G₀W₀ in our tests.", "With spin–orbit coupling a gap in r²SCAN+rVV10 is usually too narrow, so it needn't be nearer the real one than the gap without."], "structure": {"cell": {"a": 7.989, "b": 8.459, "c": 10.524, "alpha": 96.96, "beta": 103.78, "gamma": 99.81}, "sites": [["N", "2i", 0.1513, 0.864, 0.099], ["N", "2i", 0.299, 0.261, 0.3229], ["N", "2i", 0.3415, 0.7169, 0.2635], ["N", "2i", 0.3512, 0.3119, 0.4524], ["H", "2i", 0.0056, 0.9483, 0.6601], ["H", "2i", 0.046, 0.4283, 0.1363], ["H", "2i", 0.0772, 0.3093, 0.4998], ["H", "2i", 0.0703, 0.5322, 0.7424], ["H", "2i", 0.1206, 0.4571, 0.8936], ["H", "2i", 0.153, 0.5771, 0.4202], ["H", "2i", 0.1688, 0.8718, 0.1988], ["H", "2i", 0.1831, 0.8181, 0.86], ["H", "2i", 0.1946, 0.3021, 0.2744], ["H", "2i", 0.3179, 0.0905, 0.7415], ["H", "2i", 0.3492, 0.704, 0.8981], ["H", "2i", 0.328, 0.3499, 0.7645], ["H", "2i", 0.3392, 0.4861, 0.6495], ["H", "2i", 0.382, 0.2299, 0.2689], ["H", "2i", 0.4982, 0.5229, 0.8073], ["H", "2i", 0.4562, 0.0131, 0.348], ["Pt", "1a", 0, 0, 0], ["C", "2i", 0.0596, 0.7536, 0.5346], ["C", "2i", 0.0825, 0.5597, 0.8486], ["C", "2i", 0.1059, 0.8992, 0.6243], ["C", "2i", 0.188, 0.6907, 0.4892], ["C", "2i", 0.2194, 0.7177, 0.9086], ["C", "2i", 0.2319, 0.7621, 0.0517], ["C", "2i", 0.2809, 0.9803, 0.6685], ["C", "2i", 0.3642, 0.7733, 0.5305], ["C", "2i", 0.4092, 0.9186, 0.6211], ["C", "2i", 0.4167, 0.4304, 0.7241], ["C", "2i", 0.4682, 0.6621, 0.3338], ["C", "2i", 0.4977, 0.7061, 0.4772], ["O", "2i", 0.3331, 0.6783, 0.1262], ["Cl", "2i", 0.2495, 0.1861, 1.001]], "relaxed_in": "r²SCAN+rVV10", "before_relaxation": {"source": "a measured one from the Crystallography Open Database", "space_group": "P-1", "cell": {"a": 8.075, "b": 8.691, "c": 10.649, "alpha": 97.92, "beta": 104.14, "gamma": 98.46}, "sites": [["N", "2i", 0.1556, 0.8701, 0.0995], ["N", "2i", 0.3123, 0.2619, 0.3214], ["N", "2i", 0.3432, 0.725, 0.2648], ["N", "2i", 0.3571, 0.3084, 0.454], ["H", "2i", 0.0106, 0.9334, 0.6513], ["H", "2i", 0.0261, 0.42, 0.1362], ["H", "2i", 0.0571, 0.3099, 0.4928], ["H", "2i", 0.0791, 0.5377, 0.7584], ["H", "2i", 0.1264, 0.4812, 0.8976], ["H", "2i", 0.1598, 0.5916, 0.4318], ["H", "2i", 0.18, 0.883, 0.188], ["H", "2i", 0.1826, 0.8044, 0.8632], ["H", "2i", 0.214, 0.297, 0.275], ["H", "2i", 0.2952, 0.0725, 0.7216], ["H", "2i", 0.3345, 0.7054, 0.9], ["H", "2i", 0.3361, 0.3491, 0.7554], ["H", "2i", 0.3488, 0.4703, 0.6563], ["H", "2i", 0.403, 0.246, 0.282], ["H", "2i", 0.486, 0.5037, 0.7981], ["H", "2i", 0.4883, 0.0245, 0.357], ["Pt", "1a", 0, 0, 0], ["C", "2i", 0.0587, 0.7483, 0.5349], ["C", "2i", 0.0879, 0.5659, 0.8525], ["C", "2i", 0.0991, 0.8922, 0.6207], ["C", "2i", 0.1878, 0.6904, 0.4901], ["C", "2i", 0.2192, 0.7198, 0.911], ["C", "2i", 0.2327, 0.7677, 0.0531], ["C", "2i", 0.2672, 0.975, 0.6615], ["C", "2i", 0.3577, 0.7733, 0.5283], ["C", "2i", 0.3961, 0.9168, 0.6152], ["C", "2i", 0.4158, 0.4213, 0.7243], ["C", "2i", 0.4668, 0.6696, 0.3324], ["C", "2i", 0.4943, 0.7102, 0.4762], ["O", "2i", 0.3349, 0.6858, 0.1271], ["Cl", "2i", 0.2407, 0.18, 0.9997]]}}, "values": {"formation_energy_eV_per_atom": -0.088, "energy_above_hull_meV_per_atom": 264, "cohesive_energy_eV_per_atom": 4.62, "band_gap_eV": 2.56, "gap_is_direct": false, "least_direct_gap_eV": 2.62, "density_g_per_cm3": 1.81, "volume_Å3_per_atom": 9.72, "magnetic_order": "none", "formation_energy_with_spin_orbit_eV_per_atom": -0.088, "band_gap_with_spin_orbit_eV": 2.38, "least_direct_gap_with_spin_orbit_eV": 2.4, "covalent_groups_of_non_metals_per_formula_unit": {"C12H16N4O": 2}, "dimensions_of_bonding": 0, "is_polar": false, "nearest_neighbours_Å": {"N–H": 1.01, "H–C": 1.08, "N–C": 1.28, "C–O": 1.34, "C–C": 1.39, "N–Pt": 2.01, "Pt–Cl": 2.32}, "neighbours": {"N1": "1 H at 1.02 Å, 1 C at 1.28 Å and 1 Pt at 2.01 Å (C–N–Pt 128°)", "N2": "2 H at 1.01 and 1.02 Å (116° apart) and 1 N at 1.32 Å", "N3": "1 C at 1.29 Å and 1 O at 1.43 Å (C–N–O 110°)", "N4": "1 C at 1.30 Å and 1 N at 1.32 Å (C–N–N 121°)", "H1, H2, H3, H4, H5, H6, H8, H10, H11, H12, H13, H15 and H16": "1 C at 1.08 to 1.09 Å", "H7 and H9": "1 N at 1.01 to 1.02 Å", "H14": "1 N at 1.02 Å, facing 1 Cl at 2.72 Å (N–H···Cl 115°)", "Pt": "2 N at 2.01 Å (180° apart) and 2 Cl at 2.32 Å [PtN₂Cl₂ square]", "C1, C3, C4, C7 and C9": "1 H at 1.08 Å and 2 C at 1.39 to 1.40 Å (C–C–C 120 to 121°)", "C2 and C10": "3 H at 1.09 Å and 1 C at 1.49 to 1.53 Å", "C5": "2 H at 1.09 Å (108° apart) and 2 C at 1.48 and 1.53 Å (C–C–C 110°)", "C6": "1 N at 1.28 Å, 1 O at 1.34 Å and 1 C at 1.48 Å", "C8": "3 C (2 at 1.40 and 1 at 1.48 Å)", "C11 and C12": "1 N at 1.29 to 1.30 Å and 2 C at 1.46 to 1.49 Å", "O": "1 C at 1.34 Å and 1 N at 1.43 Å (C–O–N 112°)", "Cl": "1 Pt at 2.32 Å"}, "lowest_mixture_of_other_formulas": [{"formula": "Pt(NH3)4Cl2·4NH3", "space_group": "P2_1/c", "share_of_atoms": 0.338, "formation_energy_eV_per_atom": -0.471, "structure_is_from": "the Materials Project"}, {"formula": "C", "share_of_atoms": 0.336}, {"formula": "NH3·H2O", "space_group": "Pbca", "share_of_atoms": 0.203, "formation_energy_eV_per_atom": -0.675}, {"formula": "CH4", "space_group": "I-43m", "share_of_atoms": 0.06, "formation_energy_eV_per_atom": -0.258, "structure_is_from": "the Materials Project"}, {"formula": "NH4Cl", "space_group": "P-43m", "share_of_atoms": 0.058, "formation_energy_eV_per_atom": -0.706, "structure_is_from": "the Materials Project"}, {"formula": "Pt", "share_of_atoms": 0.005}], "energy_above_that_mixture_meV_per_atom": 264}, "measured": ["Measured at 150 K: a = 8.075 Å, b = 8.691 Å, c = 10.649 Å, α = 97.92°, β = 104.14° and γ = 98.46° (Garnovskii et al., Dalton transactions, 2004; COD 7014153). The relaxed volume is 4.8% smaller. In the measured cell, the relaxed fractional coordinates put every atom but H within 0.12 Å of its measured place, and every H within 0.26 Å. A measured place of H is often rough, above all where it was found with X-rays, which hardly see H and put it too near the atom that it is bonded to."], "notes_on_the_results": {"notes": ["DFT reaches this structure both by itself and after a learned potential has taken the relaxation's first steps. No distortion of lower symmetry was looked for, except any that an order of spins or orbitals brings, so the crystal may be unstable against one.", "The strongest bonds, judged by their lengths, form separate PtC₂₄O₂N₈H₃₂Cl₂ groups, and the shortest contact between those is H–H at 2.14 Å. Between atoms other than H it is N–C at 3.27 Å.", "No moments survive from a start with parallel spins.", "The band gap is indirect, from the zone-boundary point k = (0, 0, 0.5) to the zone-boundary point k = (0.5, 0, −0.5). The least direct gap lies at the zone-boundary point k = (0.5, 0, −0.5). Here k is in the reciprocal axes of the conventional cell."]}, "run_times": {"relaxation_and_ground_state": ["The learned potential PET-MAD, first guess at the structure, which DFT may not use (69 atoms): 38 s on 4 vCPUs (Intel Xeon).", "r²SCAN+rVV10 single point, 3 runs (69 atoms): from 8 s (12 k-points) to 22 s (18 k-points, spin-polarised) on 16 vCPUs (AMD EPYC), summing to 47 s.", "r²SCAN+rVV10 relaxation, 4 runs (69 atoms): from 21 s (12 k-points, 9 steps) to 34 s (18 k-points, 16 steps) on 16 vCPUs (AMD EPYC), summing to 1.9 min.", "r²SCAN+rVV10 single point with band energies, 3 runs (69 atoms, 18 k-points): from 17 s (bands at 30 k-points) to 28 s (bands at 67 k-points) on 16 vCPUs (AMD EPYC), summing to 66 s.", "r²SCAN+rVV10+SOC single point with band energies, 2 runs (69 atoms, 12 k-points): 25 s (bands at 12 k-points) and 30 s (with a search for the band edges over many further k-points) on 16 vCPUs (AMD EPYC).", "Together these used 78 vCPU-minutes."]}}